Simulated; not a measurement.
{"step": "Ga–F + H₂O → Ga–OH + HF", "site": "a dangling bond on Ga, backed by three N", "place": "0.6 Å into the Al₀.₂₅Ga₀.₇₅N from interface 1, the metal face, (0001), of Al₀.₂₅Ga₀.₇₅N under SiO₂", "stack": "SiO₂ on the polar faces of Al₀.₂₅Ga₀.₇₅N", "series": ["water at one passivated site (at H155, a dangling bond on Ga, backed by three N) in a stack of SiO₂ on the polar faces of Al₀.₂₅Ga₀.₇₅N, by the passivant"], "model": "The clean cell has 266 atoms and is 11.5 × 11.5 Å in the plane. It repeats 12 Å of Al₀.₂₅Ga₀.₇₅N and 13 Å of amorphous SiO₂, with no vacuum. In the plane the Al₀.₂₅Ga₀.₇₅N has r²SCAN's lattice constant of GaN (a = 3.184 Å). About a quarter of each plane's cations are Al, at random, but its band edges are an ordered alloy's. The film is one small, fully bonded network of about 2.3 g/cm³, which stands in for the glass. Interface 1 has nine Ga–O and three Al–O bonds to the film. Interface 2 has seven N–Si and four N–Ga bonds to the film, with four Ga atoms in the film beside it. Both faces' bonding was chosen by counting electrons, to fill every bond and to offset the crystal's polarisation. The cell has one threefold Al atom and three threefold O atoms. The cell began with the bonds of a model of SiO₂ on the polar faces of GaN. That is one of 48 networks that were annealed by switching bonds under a model of springs, with six H atoms on chosen sorts of site. The learned potential PET-MAD relaxed the lowest, and r²SCAN chose among eight for a low energy, a clean gap, a small field in the channel and a usual density. The cell was aged until 47 anneals and pushes with PET-MAD proposed nothing that r²SCAN put 0.01 eV lower. r²SCAN then relaxed its atoms and its period. A real interface has many local structures, and this is only one.", "method": "Plane-wave PAW DFT in our DFT code, with waves that fade out about a cutoff of 510 eV and end at 561, the one k-point (¼, ¼, ¼) and 0.01 eV of Gaussian smearing. A model of springs sketched routes for this step, with its possible partners and the sides from which they meet. A learned potential followed those, and proposed 4 routes. The meta-GGA r²SCAN took a single point at each one's top, and relaxed the ends of each, with all atoms free in a fixed lattice. It ran a climbing-image nudged elastic band of five inner images on 2 of them, and the one with about the lowest top is given, with a preference for the named bonds and for low ends. The screened hybrid HSE06 then relaxed that route's ends and band again. The values in the double range-separated hybrid HISS are single points on HSE06's structures. The values in r²SCAN+rVV10 and the GGA RPBE are single points on r²SCAN's structures. The periodic images of each stage's fitted dipole are removed by this study's own model of layered dielectrics. Every functional's start, top and end were solved with a search for lower electronic states. This is one step at one site of one model, and another mechanism can be lower. The energies have no vibrations, tunnelling or temperature.", "known_errors": "Against 10 measured activation energies of H₂'s reaction with dangling bonds and of the H's loss, with zero-point terms, HSE06 was 0.35 eV off on average (16% of their size). That missed our marks, but beat predicting no change between like cases. The others' mean misses were: HISS 0.36 eV (17%), r²SCAN 0.39 eV (18%). At the Si and Ge of a channel, its barriers counted from H₂ in the gas were on average 0.33 eV too low (21%), and its energies to free an H atom 0.48 eV too high (18%). Some of the measured barriers count from H₂ dissolved in the oxide, which could move that first error by 0.1 eV (6%) either way. Those are all in Si, SiGe, SiC or SiO₂, and no other material's, passivant's or step's energy was checked. In 162 cases drawn at random, a wider search from another seed found a top over 0.1 eV lower in r²SCAN for 11, by up to 1.05 eV (65% of its barrier). In 124 cases, VASP's r²SCAN barrier on the same structures differed by 0.01 eV on average (0.9%).", "notes": ["In HSE06 the path from the end has to climb at least 0.32 eV out of a well past the top, which is more than its barrier. So no rate is given that way.", "In HSE06 the path passes a well of at least 0.32 eV, so it is more than one step, and only one of its tops was climbed."], "conventions": "The reaction energy is the end's less the start's. Each is this route's own local minimum, with the reactants or the products side by side, and their lowest form can lie well under it. Atoms keep their numbers in the clean stack, but for added ones and the site's own H, which follow those, and z runs across the layers. Each near atom is given in one periodic image, so a bond may cross the cell's edge. An IAO charge is an atom's charge in our DFT code's intrinsic atomic orbitals.", "bonds_in_HSE06": {"broken": ["Ga149–F267", "O268–H270"], "formed": ["Ga142–O154", "Ga149–O268", "F267–H270"]}, "barrier_eV": {"HSE06": 1.21, "HISS": 1.41, "r²SCAN": 1.18, "r²SCAN+rVV10": 1.17, "RPBE": 0.84}, "reverse_barrier_eV": {"HSE06": 0.07, "HISS": 0.06, "r²SCAN": 0.08, "r²SCAN+rVV10": 0.1, "RPBE": 0.02}, "reaction_energy_eV": {"HSE06": 1.14, "HISS": 1.35, "r²SCAN": 1.1, "r²SCAN+rVV10": 1.07, "RPBE": 0.82}, "agreement_of_the_functionals": {"spread_of_the_barrier": "0.57 eV, or 47% of HSE06's barrier", "all_give_the_reaction_energy_one_sign": true}, "paths": {"HSE06": {"distance_along_it_angstrom": [0.0, 0.22, 1.9, 2.99, 4.7, 6.11, 7.53], "uncorrected_energy_eV": [0.0, 0.01, 0.82, 0.5, 1.21, 1.18, 1.15], "lengths_angstrom": {"Ga142–O154": [2.73, 2.68, 2.56, 2.22, 2.17, 2.14, 2.22], "Ga149–F267": [1.83, 1.83, 2.04, 1.96, 2.72, 3.36, 3.52], "Ga149–O268": [3.46, 3.42, 3.44, 3.32, 3.36, 3.07, 2.15], "F267–H270": [1.57, 1.52, 0.97, 1.1, 0.94, 0.95, 0.95], "O268–H270": [1.0, 1.0, 2.55, 3.11, 3.16, 3.28, 3.21]}}, "r²SCAN": {"distance_along_it_angstrom": [0.0, 1.31, 3.03, 3.95, 5.46, 6.93, 8.37], "uncorrected_energy_eV": [0.0, 0.39, 0.42, 0.57, 1.18, 1.16, 1.11], "lengths_angstrom": {"Ga142–O154": [2.63, 2.29, 2.36, 2.16, 2.13, 2.11, 2.16], "Ga149–F267": [1.83, 1.91, 1.9, 2.06, 2.71, 3.37, 3.53], "Ga149–O268": [3.47, 3.16, 3.48, 3.32, 3.37, 3.08, 2.15], "F267–H270": [1.57, 1.18, 1.2, 1.04, 0.94, 0.95, 0.96], "O268–H270": [1.0, 1.21, 3.11, 3.02, 3.17, 3.27, 3.19]}}}, "hydrogen's_vibrations_in_r²SCAN": {"moving_atoms_with_all_others_held": ["H270"], "harmonic_modes_per_cm": {"start": [823, 1269, 3002], "top": [316, 569, 3603], "end": [694, 828, 3176]}, "note": "The top's unstable mode needs atoms that are held here, so it isn't among these, and the top's zero-point term keeps a mode too many.", "zero_point_energy_to_add_eV": {"barrier": {"H": -0.038, "D": -0.027}, "reverse_barrier": {"H": -0.013, "D": -0.009}, "reaction_energy": {"H": -0.024, "D": -0.017}}}, "rates": {"about": "Estimates as (kT/h) exp(−barrier/kT), with any zero-point term above, and with no entropy or tunnelling. They are for atoms that already lie as at that end, so the supply of a reactant isn't in them. A barrier under 0.15 eV has none, nor has a path with no top between its ends, or an end that is held or that lies over a dip. The isotope ratio is from the harmonic partition functions of the modes above. An error of 0.1 eV is a factor of 18 at 125 °C, and of 6 at 400 °C.", "forward at 125 °C": {"log10_per_second": {"HSE06": -1.9, "HISS": -4.4, "r²SCAN": -1.5, "r²SCAN+rVV10": -1.4, "RPBE": 2.8}, "spread_in_decades": 7.2, "rate_over_that_with_D_for_every_moving_H": 1.1}, "forward at 400 °C": {"log10_per_second": {"HSE06": 4.4, "HISS": 2.9, "r²SCAN": 4.6, "r²SCAN+rVV10": 4.7, "RPBE": 7.1}, "spread_in_decades": 4.2, "rate_over_that_with_D_for_every_moving_H": 1.0}}, "electrons_in_HSE06": {"gap of Al₀.₂₅Ga₀.₇₅N, eV": 3.72, "start": {"iao_charges": {"F267": -0.52, "O268": -0.67, "H269": 0.42, "H270": 0.43, "Ga149": 1.01}}, "top": {"iao_charges": {"F267": -0.46, "O268": -0.87, "H269": 0.39, "H270": 0.49, "Ga149": 0.99}}, "end": {"iao_charges": {"F267": -0.49, "O268": -0.74, "H269": 0.42, "H270": 0.46, "Ga149": 0.98}}}, "ends_in_HSE06": {"start": [{"atom": "F267", "bonds_angstrom": {"Ga149": 1.825}}, {"atom": "O268", "bonds_angstrom": {"H269": 0.979, "H270": 0.997, "Al141": 1.835}, "bond_angles_degrees": [108.4, 109.1, 124.1]}, {"atom": "H269", "bonds_angstrom": {"O268": 0.979}}, {"atom": "H270", "bonds_angstrom": {"O268": 0.997}}, {"atom": "Ga149", "bonds_angstrom": {"F267": 1.825, "N133": 1.935, "N123": 1.947, "N135": 1.964}, "bond_angles_degrees": [90.9, 101.5, 111.3, 111.7, 112.3, 127.1]}], "end": [{"atom": "F267", "bonds_angstrom": {"H270": 0.952}}, {"atom": "O268", "bonds_angstrom": {"H269": 0.961, "Al141": 1.841, "Ga149": 2.148}, "bond_angles_degrees": [90.7, 117.3, 127.5]}, {"atom": "H269", "bonds_angstrom": {"O268": 0.961}}, {"atom": "H270", "bonds_angstrom": {"F267": 0.952}}, {"atom": "Ga149", "bonds_angstrom": {"N123": 1.916, "N135": 1.94, "N133": 1.971, "O268": 2.148}, "bond_angles_degrees": [77.4, 87.1, 110.1, 110.2, 117.1, 153.1]}]}, "near_atoms_in_HSE06_angstrom": {"start": {"H270": [1.41, -1.58, -1.13], "F267": [0.1, -0.79, -1.47], "O235": [0.1, 0.84, 2.06], "O260": [-0.73, -2.34, 0.53], "O223": [2.51, 0.68, 1.13], "Si203": [1.64, 0.57, 2.5], "O243": [-1.78, 2.22, -1.01], "Si207": [-1.34, 0.54, 2.77], "H269": [2.57, -2.65, -0.8], "O268": [2.33, -1.9, -1.37], "Ga149": [-0.55, -1.12, -3.14], "N135": [-0.15, 0.72, -3.7], "Si201": [-0.83, -3.65, -0.46], "Ga142": [1.66, 1.16, -3.32], "O154": [3.61, 0.69, -1.46], "O153": [0.42, 3.56, -1.56], "O152": [0.43, -3.78, -1.43], "Al141": [2.47, -1.92, -3.2], "O219": [4.3, -1.0, 0.47], "N133": [-2.36, -1.63, -3.62], "N123": [0.77, -2.39, -3.82], "N126": [2.92, -0.19, -3.79], "O259": [3.65, -3.51, 0.51], "Si197": [4.95, -2.47, 0.4], "Ga120": [-0.15, 0.68, -5.69], "Si198": [3.38, -5.01, 1.14], "N125": [3.8, -3.14, -3.65], "H156": [3.35, -5.08, -1.5], "Ga118": [-2.39, -1.63, -5.58], "O229": [5.62, -2.7, -1.04], "N104": [-0.62, -1.11, -6.28]}, "top, those over 0.1 Å from the start": {"H270": [0.0, 0.0, 0.0], "F267": [0.02, 0.1, -0.93], "O235": [0.05, 0.71, 1.92], "O260": [-0.82, -2.23, 0.47], "O243": [-1.82, 2.26, -0.92], "H269": [1.8, -2.3, -1.01], "O268": [2.28, -1.61, -1.47], "Ga149": [-0.51, -1.15, -3.29], "N135": [-0.04, 0.69, -3.57], "Ga142": [1.83, 1.12, -3.06], "O154": [3.4, 0.88, -1.58], "O152": [0.41, -3.64, -1.43], "O219": [4.33, -0.92, 0.25], "O259": [3.65, -3.48, 0.61], "Ga120": [-0.08, 0.69, -5.63]}, "end, those over 0.1 Å from the start": {"H270": [0.36, 1.02, 0.36], "F267": [0.51, 1.04, -0.58], "O235": [0.17, 0.83, 1.95], "O260": [-0.8, -2.22, 0.38], "O223": [2.62, 0.73, 1.21], "H269": [1.21, -1.38, -0.97], "O268": [1.32, -1.08, -1.88], "Ga149": [-0.4, -1.17, -3.17], "N135": [-0.06, 0.69, -3.58], "Ga142": [1.79, 1.1, -2.99], "O154": [3.45, 0.91, -1.53], "O153": [0.39, 3.74, -1.47], "O152": [0.42, -3.66, -1.49], "Al141": [2.37, -1.85, -3.19], "O219": [3.91, -1.14, 0.03], "N123": [0.78, -2.47, -3.95], "O259": [3.65, -3.61, 0.57], "Si197": [4.79, -2.48, 0.31], "Ga120": [-0.09, 0.67, -5.61], "N125": [3.75, -3.09, -3.57]}}, "other_routes_in_r²SCAN": ["Its top lies 0.54 eV under the given one's, and in it O152–H270 also forms and F267–H270 doesn't change as named."], "run_times": ["r²SCAN relaxation in our DFT code (266 atoms): 43 s on 16 vCPUs (AMD EPYC).", "r²SCAN single point with a search for lower states in our DFT code, 5 runs (266 to 269 atoms): 146 to 268 s each on 16 vCPUs (AMD EPYC, Intel Xeon).", "sketches of the reaction's routes from a model of springs: 6 s on 2 vCPUs (AMD EPYC).", "searches for saddles and their ends with a learned potential, and not DFT (269 atoms): 69 s on one shared H100.", "r²SCAN single point in our DFT code, 4 runs (269 atoms): 55 to 102 s each on 16 vCPUs (AMD EPYC, Intel Xeon).", "r²SCAN relaxation of a reaction's end in our DFT code, 9 runs (266 to 269 atoms): 127 to 265 s each on 16 vCPUs (AMD EPYC, AMD EPYC 9755, Intel Xeon, Intel Xeon 6975P-C).", "r²SCAN elastic band in our DFT code, 2 runs (269 atoms): 1,807 to 1,917 s each on 16 vCPUs (AMD EPYC 9755).", "HSE06 relaxation in our DFT code (266 atoms): 25 s on one H100.", "HSE06 single point with a search for lower states in our DFT code (266 atoms): 35 s on one H200.", "HSE06 relaxation of a reaction's end in our DFT code, 2 runs (269 atoms): 363 to 777 s each on 16 vCPUs (Intel Xeon).", "HSE06 elastic band in our DFT code (269 atoms): 4,605 s on 32 vCPUs (Intel Xeon).", "HSE06 single point with a search for lower states in our DFT code, 4 runs (266 to 269 atoms): 37 to 38 s each on one H100.", "HSE06 relaxation of a reaction's end in our DFT code (266 atoms): 22 s on one H100.", "HISS single point with a search for lower states in our DFT code, 5 runs (266 to 269 atoms): 54 to 73 s each on one H100.", "RPBE single point with a search for lower states in our DFT code, 4 runs (266 to 269 atoms): 98 to 167 s each on 16 vCPUs (AMD EPYC, Intel Xeon).", "RPBE single point with a search for lower states in our DFT code (266 atoms): 11 s on one H100.", "r²SCAN+rVV10 single point with a search for lower states in our DFT code, 5 runs (266 to 269 atoms): 130 to 200 s each on 16 vCPUs (AMD EPYC, Intel Xeon).", "r²SCAN displacements of hydrogen in our DFT code, 3 runs (269 atoms): 146 to 549 s each on 16 vCPUs (AMD EPYC, Intel Xeon)."]}